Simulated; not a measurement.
{"step": "CCCHC(O)CO* → CCCHC(C)O* + O*", "face": "Rh(100)", "about": "Part of a network of reactions for the thermal atomic layer deposition of Rh on itself. The slab was cut from the crystal at rev-vdW-DF2's lattice (a = 3.811 Å), and is 7.6 Å thick, with its lowest 60% of atoms held. In rev-vdW-DF2 its surface energy is 14% above that of the lowest face that was tried, (111). In rev-vdW-DF2's tests of this slab with Cl, CO and an adatom, a finer k-mesh than the energies' moved an energy of adsorption by up to 0.01 eV (0.6%), a wider cell (where the site was the same) by 0.007 eV (0.4%), and more held layers by 0.02 eV (1.1%), where the percentages are of those energies' mean size.", "method": "Plane-wave PAW DFT in our DFT code. rev-vdW-DF2 made the structures and vibrations, from starts that learned potentials proposed, and r²SCAN+rVV10, optB88-vdW and RPBE are single points on those structures. optB88-vdW is close kin to rev-vdW-DF2, so their agreement shows little, and RPBE has no dispersion, so it binds large fragments too weakly. A star marks what is adsorbed. Each fragment is alone in its cell on a clean face, where a film that grows is crowded and rough. Energies are electronic, with no zero-point energy unless they say so. The slab is Rh80, with its lowest 48 atoms held, in a cell of 1.16 nm² by 25 Å, with a dipole correction. Its k-mesh is 2×2 shifted for structures and 3×3 for energies, which are extrapolated from a Gaussian smearing of 0.2 eV. Each energy had a search for lower electronic states. rev-vdW-DF2's also tested for a magnet, and the other methods have spin only where it found one. Wavenumbers are with the slab held still, so by the reduced mass the stretch of a bond to one of its atoms is too low, by up to about half where that atom is much the lighter. Reactants and products are each at their lowest found, and apart, from runs that aren't among those timed here. Atoms count as bonded within 1.22 times the sum of their covalent radii plus 0.1 Å, and hollows of different stacking aren't told apart.", "search": "The learned potential PET-MAD began 18 scans and 40 guesses with the bonds half made, and refined the lowest, which it also tried at 24 other places. Another learned potential climbed from 32 copies of the lowest tops. DFT tried 3 of the lowest paths, and a lower one may exist. Moves between sites and conformers are taken to be faster than the step. One calculator jumped between all these structures, which is the likely cause of any warning on its trajectory's energy.", "known_errors": ["Against 15 barriers of small molecules on Ru, Rh, Ir and NiAl, derived from measurements (three are those of functionals that match molecular beams, one of them RPBE), the mean absolute error was 0.41 eV (46% of the mean size) in rev-vdW-DF2, 0.50 (55%) in r²SCAN+rVV10, 0.35 (39%) in optB88-vdW and 0.16 (18%) in RPBE. On average rev-vdW-DF2 put the 7 from the gas 0.56 eV (77%) too low, the 5 splittings on the surface 0.29 eV (31%) too low and the 3 recombinations 0.28 eV (22%) too high. In rev-vdW-DF2, 29 differences between them of over 0.2 eV (0.87 on average) were 58% off, and 86% had the right sign. So rev-vdW-DF2 missed our pass mark (0.2 eV and 25%, with differences under 50% off and 85% right in sign). RPBE met it. Trends between faces are barely tested. No measured case had a halogen, a precursor or a large ligand, or was on Mo or a silicide.", "A random 162 steps were searched again on PET-MAD alone, about three times as hard and from another seed. In rev-vdW-DF2 its top was over 0.1 eV lower (about 14% of a typical barrier) in 24, and that much higher in 11. Only 10 of the lower ones were converged saddles that lead to the products, and those were at most 0.5 eV lower.", "As a test of the program alone, VASP made r²SCAN+rVV10 single points on the same structures for 1099 steps of smaller fragments without spin. Its barriers differed from our DFT code's by a mean 0.004 eV (0.6% of their mean size), and by at most 0.03."], "outcome": "The top is a saddle that was converged on DFT's forces, with a negative curvature along its mode. DFT relaxations from its two sides gave the structures before and after it. Those could stop at 0.05 eV/Å, so either may be a shelf and no true minimum.", "top_above_the_reactants_eV": {"rev-vdW-DF2": 1.1, "r²SCAN+rVV10": 1.17, "optB88-vdW": 1.1, "RPBE": 1.17, "range": "0.07 eV, 6% of their mean size (0.07 eV without RPBE)"}, "reaction_energy_eV": {"rev-vdW-DF2": 0.09, "r²SCAN+rVV10": 0.03, "optB88-vdW": 0.17, "RPBE": 0.22, "range": "0.19 eV, 149% of their mean size (0.14 eV without RPBE)", "signs": "too near zero to tell"}, "rates": {"about": "By transition-state theory, at kT/h over the highest in free energy of the top and the two sides, with no tunnelling, diffusion or count of equivalent paths. Where two fragments meet, a constant is per site, and is to be multiplied by both coverages. The adsorbate's atoms vibrate harmonically on a rigid slab, with imaginary modes and those under 50 cm⁻¹ raised to that, which understates the entropy of what is loosely bound.", "°C": [200, 300, 400], "forward": {"rev-vdW-DF2_zero_point_change_to_the_top_eV": -0.05, "rev-vdW-DF2_prefactor_over_the_top_at_300_°C_per_s": "4.2e+12", "log10_rate_constant_per_s": {"rev-vdW-DF2": [1.4, 3.4, 4.8], "r²SCAN+rVV10": [0.7, 2.8, 4.3], "optB88-vdW": [1.4, 3.4, 4.8], "RPBE": [0.7, 2.8, 4.3], "range": [0.7, 0.6, 0.5], "range_without_RPBE": [0.7, 0.6, 0.5]}}, "backward": {"rev-vdW-DF2_zero_point_change_to_the_top_eV": 0.01, "rev-vdW-DF2_prefactor_over_the_top_at_300_°C_per_s": "2.4e+12", "log10_rate_constant_per_s": {"rev-vdW-DF2": [1.5, 3.4, 4.7], "r²SCAN+rVV10": [0.1, 2.3, 3.8], "optB88-vdW": [2.3, 4.1, 5.3], "RPBE": [2.1, 3.9, 5.2], "range": [2.2, 1.8, 1.5], "range_without_RPBE": [2.2, 1.8, 1.5]}}}, "in_rev-vdW-DF2": {"apart": {"CCCHC(O)CO*": "C to 4 Rh; C to 2 Rh; C to 1 Rh (×3); O to 1 Rh", "CCCHC(C)O*": "C to 3 Rh; C to 2 Rh; C to 1 Rh; C to 4 Rh", "O*": "O to 4 Rh"}, "along_the_path": {"before": {"eV_against_the_top_on_the_structures_mesh": -1.06, "parting_C7–O8_Å": 1.33, "bonded": "C to 4 Rh; C to 2 Rh (×2); C to 1 Rh; O to 2 Rh"}, "top": {"eV_against_the_top_on_the_structures_mesh": 0.0, "parting_C7–O8_Å": 2.04, "bonded": "C to 4 Rh; C to 2 Rh (×2); C to 1 Rh; O to 2 Rh"}, "after": {"eV_against_the_top_on_the_structures_mesh": -0.43, "parting_C7–O8_Å": 3.02, "bonded": "C to 3 Rh; C to 2 Rh (×2); C to 1 Rh; O to 2 Rh"}}, "at_the_top": {"bonds_to_the_slab_Å": {"C1–Rh(s)": [2.0, 2.02, 2.29, 2.38], "C2–Rh(s)": [2.02, 2.11], "C3–Rh(s)": [2.27], "C7–Rh(s)": [1.89, 1.93], "O8–Rh(s)": [1.96, 1.97]}, "own_bonds_Å": {"C1–C2": 1.39, "C2–C3": 1.41, "C3–H4": 1.1, "C3–C5": 1.52, "C5–O6": 1.22, "C5–C7": 1.49}, "bader_charge_e": -1.35, "bader_charges_e": {"C1": -0.3, "C2": -0.23, "C3": -0.05, "H4": 0.1, "C5": 1.02, "O6": -1.04, "C7": -0.16, "O8": -0.68}, "work_function_eV": {"clean": 5.37, "with_it": 5.85}, "d_band_centre_of_the_bonded_atoms_when_clean_eV": -1.69, "largest_move_of_a_slab_atom_Å": 0.21, "wavenumbers_cm-1": "374i 62 150 232 251 278 325 373 384 427 469 477 495 526 604 682 828 878 1007 1053 1226 1426 1635 3029", "structure_Å": "C1 0.00 0.00 1.04; C2 0.03 -1.29 1.56; C3 -0.82 -2.17 2.26; H4 -1.50 -1.75 3.01; C5 -0.53 -3.64 2.53; O6 -0.78 -4.14 3.61; C7 -0.06 -4.37 1.32; O8 -0.07 -6.41 1.44; Rh(s) -1.52 -1.61 0.16; Rh(s) -1.39 1.12 0.10; Rh(s) 1.36 -1.56 0.06; Rh(s) 1.32 1.15 0.08; Rh(s) -1.49 -4.26 0.02; Rh(s) 1.36 -4.22 0.08; Rh(s) -1.42 -6.93 0.13; Rh(s) 1.32 -6.91 0.14"}}, "run_times": ["a search for a fragment's poses with the learned potential PET-MAD (88 atoms): 1,114 s on 16 vCPUs (Intel Xeon).", "a search for a step's saddles with the learned potential PET-MAD (88 atoms): 1,204 s on 16 vCPUs (AMD EPYC).", "rev-vdW-DF2 search for a saddle and its ends in our DFT code, with the learned potential PET-MAD choosing the steps, 2 runs (88 atoms): 485 to 1,988 s each on 16 vCPUs (AMD EPYC, Intel Xeon).", "rev-vdW-DF2 relaxation of a slab in our DFT code (80 atoms): 67 s on 16 vCPUs (Intel Xeon).", "rev-vdW-DF2 single point on a slab in our DFT code, with a search for lower electronic states, 3 runs (80 to 88 atoms): 36 to 619 s each on 16 vCPUs (AMD EPYC).", "r²SCAN+rVV10 single point on a slab in our DFT code, with a search for lower electronic states, 2 runs (80 to 88 atoms): 157 to 415 s each on 16 vCPUs (AMD EPYC, Intel Xeon).", "optB88-vdW single point on a slab in our DFT code, with a search for lower electronic states, 2 runs (80 to 88 atoms): 129 to 139 s each on 16 vCPUs (Intel Xeon).", "RPBE single point on a slab in our DFT code, with a search for lower electronic states, 2 runs (80 to 88 atoms): 84 to 153 s each on 16 vCPUs (Intel Xeon).", "searches for saddles and their ends with a learned potential, and not DFT (88 atoms): 25 s on one shared H100.", "rev-vdW-DF2 force constants of an adsorbate by finite differences in our DFT code, 2 runs (88 atoms): 597 to 1,073 s each on 16 vCPUs (AMD EPYC, Intel Xeon)."]}